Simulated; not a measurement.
{"formula": "Ti5VIr6", "space_group": "Immm", "property": "electric field gradients and quadrupole couplings", "method": {"name": "r²SCAN", "program": "dft", "known_error": "These runs use the DFT code's usual PAW data, as the ground state did."}, "notes": ["The gradients are for atoms at rest. Vzz is the tensor's principal value of largest size. A coupling is the size of eQVzz/h, for the isotope's tabulated quadrupole moment Q (Stone, IAEA, INDC(NDS)-0833, 2021). A site's number counts its element's sites in the structure's order.", "Spin–orbit coupling is left out, which can move the gradients at and beside Ir. In our tests it moved some heavy elements' by next to nothing, and Bi's in Bi₂Se₃ by over half.", "The gradients are those of the magnetic state, whose order, uneven filling of the orbitals or slight distortion can give a site a gradient or an asymmetry that the structure's symmetry forbids. Where it makes a site's atoms differ, the largest is given. An NQR line leaves out the hyperfine field of that order, which would split it.", "The remaining notes are on the crystal's structure and ground state.", "r²SCAN can give a metal moments that are too large, or that the real one lacks, and can choose the wrong order."], "caution": "Some of these results are doubtful; see the notes after them.", "values": {"sites": {"Ti1": {"Vzz_1e21_V_per_m2": -1.98, "asymmetry": 0.7, "isotope": "49Ti", "quadrupole_coupling_size_MHz": 11.8, "highest_NQR_line_MHz": 2.4}, "Ti2": {"Vzz_1e21_V_per_m2": 2.05, "asymmetry": 0.04, "isotope": "49Ti", "quadrupole_coupling_size_MHz": 12.2, "highest_NQR_line_MHz": 2.62}, "Ti3": {"Vzz_1e21_V_per_m2": 0.63, "asymmetry": 0.53, "isotope": "49Ti", "quadrupole_coupling_size_MHz": 3.75, "highest_NQR_line_MHz": 0.78}, "V": {"Vzz_1e21_V_per_m2": -2.04, "asymmetry": 0.21, "isotope": "51V", "quadrupole_coupling_size_MHz": 2.56, "highest_NQR_line_MHz": 0.546}, "Ir1": {"Vzz_1e21_V_per_m2": -7.89, "asymmetry": 0.33, "Vzz_axis": "along b", "isotope": "191Ir", "quadrupole_coupling_size_MHz": 156, "highest_NQR_line_MHz": 79.3}, "Ir2": {"Vzz_1e21_V_per_m2": 10.6, "asymmetry": 0.43, "Vzz_axis": "at 23° to its shortest bond (to Ti)", "isotope": "191Ir", "quadrupole_coupling_size_MHz": 210, "highest_NQR_line_MHz": 108}}}, "structure": {"cell": {"a": 4.162, "b": 6.963, "c": 12.205}, "sites": [["Ti", "2a", 0, 0, 0], ["Ti", "4i", 0, 0, 0.3567], ["Ti", "4j", 0.5, 0, 0.1832], ["V", "2d", 0.5, 0, 0.5], ["Ir", "4h", 0, 0.2806, 0.5], ["Ir", "8l", 0, 0.2328, 0.1669]], "relaxed_in": "r²SCAN", "starting_structure": "a calculated one from the Alexandria database"}, "ground_state": {"method": "r²SCAN", "program": "dft", "energy_above_hull_meV_per_atom": 0, "magnetic_order": "antiferromagnetic"}, "notes_on_the_results": {"notes": ["By Löwdin's projections in the DFT code, Ir1's d orbitals hold 7.97 electrons, and dxy + dx²−y² − (dxz + dyz)/2 − dz² is −0.04, with z along the axis of Vzz; Ir2's d orbitals hold 7.99 electrons, and dxy + dx²−y² − (dxz + dyz)/2 − dz² is −0.01, with z along the axis of Vzz. These counts move charge from anions to cations, so they compare only between sites with like neighbours, and to about 0.03 electron. A positive imbalance makes Vzz more positive, but uneven p orbitals, which aren't counted, often outweigh it.", "The gradient at Ir1 and Ir2 is less sure than the known error says.", "At Ti1, Ti2, Ti3 and V, a coarser mesh of k-points may change the gradient by up to a quarter, or by 0.04 × 10²¹ V/m² where it is small."]}, "run_times": {"this_property": ["r²SCAN single point with electric field gradients (24 atoms, 540 k-points, spin-polarised): 10 min on 16 vCPUs (Intel Xeon).", "r²SCAN single point with electric field gradients on a coarser k-mesh as a check (24 atoms, 240 k-points, spin-polarised): 2.5 min on 16 vCPUs (Intel Xeon).", "r²SCAN single point (24 atoms, 240 k-points, spin-polarised): 2.1 min on 16 vCPUs (Intel Xeon).", "Together these used 3.9 vCPU-hours."]}}